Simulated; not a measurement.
{"formula": "V2RhC", "space_group": "R-3m", "property": "electric field gradients and quadrupole couplings", "method": {"name": "r²SCAN", "program": "dft", "known_error": "In our tests on 74 crystals, 83 quadrupole couplings of various elements lay typically 10% from the measured ones, and within 25% four times in five, though small ones can be far off."}, "notes": ["The gradients are for atoms at rest. Vzz is the tensor's principal value of largest size. A coupling is the size of eQVzz/h, for the isotope's tabulated quadrupole moment Q (Stone, IAEA, INDC(NDS)-0833, 2021)."], "caution": "Some of these results are doubtful; see the notes after them.", "structure": {"cell": {"a": 2.848, "c": 19.445}, "sites": [["V", "6c", 0, 0, 0.2248], ["Rh", "3a", 0, 0, 0], ["C", "3b", 0, 0, 0.5]], "relaxed_in": "r²SCAN", "starting_structure": "a calculated one from the Alexandria database"}, "values": {"sites": {"V": {"Vzz_1e21_V_per_m2": 0.63, "asymmetry": 0.0, "Vzz_axis": "along c", "isotope": "51V", "quadrupole_coupling_size_MHz": 0.797, "highest_NQR_line_MHz": 0.171}, "Rh": {"Vzz_1e21_V_per_m2": -0.28, "asymmetry": 0.0}, "C": {"Vzz_1e21_V_per_m2": 0.1, "asymmetry": 0.0}}}, "ground_state": {"method": "r²SCAN", "program": "dft", "energy_above_hull_meV_per_atom": 25, "magnetic_order": "none"}, "notes_on_the_results": {"notes": ["By Löwdin's projections, V's d orbitals hold 3.85 electrons, and dxy + dx²−y² − (dxz + dyz)/2 − dz² is +0.07, with z along the axis of Vzz. These counts move charge from anions to cations, so they compare only between sites with like neighbours, and to about 0.03 electron. A positive imbalance makes Vzz more positive, but uneven p orbitals, which aren't counted, often outweigh it.", "At Rh and C, a coarser mesh of k-points may change the gradient by up to a quarter, or by 0.04 × 10²¹ V/m² where it is small."]}, "run_times": {"this_property": ["r²SCAN single point with electric field gradients, 2 runs (4 atoms): 10 s (10,800 k-points) and 29 s (25,600 k-points) on 16 vCPUs (Intel Xeon).", "r²SCAN single point (4 atoms, 6,125 k-points): 32 s on 4 vCPUs (Intel Xeon).", "Together these used 13 vCPU-minutes."]}}